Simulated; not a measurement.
{"formula": "RbAlBr4", "space_group": "Pnma", "property": "effective masses", "method": {"name": "r²SCAN+rVV10 without spin–orbit coupling or phonons, as the bare bands' conductivity masses, averaged over each edge's carriers at 300 K", "program": "The DFT code and BoltzTraP2 26.3.1", "known_error": "We have no test on bands as narrow as its holes', whose masses depend strongly on the functional, and whose real carriers often hop as small polarons, while in our tests the electrons' masses of 12 semiconductors were 8% off HSE06's."}, "notes": ["A carrier's mass is the harmonic mean over directions.", "The distance to the next band is the least at one k-point, among the states within 0.1 eV of the edge.", "Spin–orbit coupling splits a degenerate valence top, and can make the holes' density-of-states mass lighter.", "Coordinates of k are in the reciprocal axes of the conventional cell.", "The remaining notes are on the crystal's structure and ground state.", "The gap of a halide in r²SCAN+rVV10 is typically 25 to 35% too narrow, by our tests."], "caution": "The crystal's structure or ground state is in some doubt; see the notes after the results.", "structure": {"cell": {"a": 11.342, "b": 7.406, "c": 9.903}, "sites": [["Rb", "4c", 0.1892, 0.25, 0.1995], ["Al", "4c", 0.0672, 0.25, 0.6881], ["Br", "4c", 0.2381, 0.25, 0.5624], ["Br", "4c", 0.3999, 0.25, 0.943], ["Br", "8d", 0.0697, 0.0003, 0.8278]], "relaxed_in": "r²SCAN+rVV10", "starting_structure": "a calculated one from the Materials Project"}, "values": {"electron_mass_mₑ": 0.38, "electron_masses_by_direction_mₑ": {"along b": 0.35, "along c": 0.38, "along a": 0.41}, "electron_density_of_states_mass_mₑ": 0.37, "effective_density_of_conduction_states_at_300_K_per_cm3": 5.7e+18, "conduction_bottom_at": "Γ", "distance_to_the_next_conduction_band_eV": 0.44, "hole_mass_mₑ": 3.4, "hole_masses_by_direction_mₑ": {"along b": 1.2, "along c": 22, "along a": 38}, "hole_density_of_states_mass_mₑ": 7.6, "effective_density_of_valence_states_at_300_K_per_cm3": 5.3e+20, "valence_top_at": "zone-boundary point k = (0.5, 0, 0.5)", "distance_to_the_next_valence_band_eV": 0.0}, "ground_state": {"method": "r²SCAN+rVV10", "program": "dft", "energy_above_hull_meV_per_atom": 0, "magnetic_order": "none"}, "notes_on_the_results": {"notes": ["Two bands meet at the valence top, to within 5 meV.", "The remaining notes are on the crystal's structure and ground state.", "The crystal's relaxation moved far from the starting structure."]}, "run_times": {"this_property": ["r²SCAN+rVV10 single point with band energies, 6 runs (24 atoms, 12 k-points): from 14 s (bands at 20 k-points) to 1.8 min (bands at 320 k-points) on 16 vCPUs, summing to 4.2 min.", "BoltzTraP2, band interpolation and Boltzmann transport (24 atoms, 15 bands, 325 irreducible k-points): 6 s on 4 vCPUs (AMD EPYC).", "Together these used 67 vCPU-minutes."]}}